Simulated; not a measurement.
{"formula": "Li5Ni3Sn2O10", "space_group": "P-1", "property": "effective masses", "method": {"name": "r²SCAN+U without spin–orbit coupling or phonons, as the bare bands' conductivity masses, averaged over each edge's carriers at 300 K", "program": "The DFT code and BoltzTraP2 26.3.1", "known_error": "We have no test on magnets, whose masses depend strongly on the functional and the U."}, "notes": ["A carrier's mass is the harmonic mean over directions.", "The distance to the next band is the least at one k-point, among the states within 0.1 eV of the edge.", "A density-of-states mass is that of one band with both spins which would hold as many carriers.", "The moments are held in their order, which a real crystal may have lost at 300 K. Another order, even of nearly the same energy, can halve or double a heavy mass.", "These masses can depend strongly on the U, and with the same U two codes differed by a quarter in one of our tests. Real carriers in such a crystal may hop as small polarons, which are left out.", "Coordinates of k are in the reciprocal axes of the conventional cell.", "The remaining notes are on the crystal's structure and ground state.", "In our tests on oxides of divalent Mn or Ni, the gap in r²SCAN with a U was mostly too narrow, by up to 1.8 eV.", "r²SCAN+U can choose the wrong magnetic order, or give one to a crystal that really has none."], "caution": "Some of these results are doubtful; see the notes after them.", "structure": {"cell": {"a": 5.149, "b": 5.156, "c": 7.907, "alpha": 108.06, "beta": 101.22, "gamma": 100.85}, "sites": [["Li", "1a", 0, 0, 0], ["Li", "2i", 0.0812, 0.2046, 0.703], ["Li", "2i", 0.2723, 0.5827, 0.0972], ["Ni", "1f", 0.5, 0, 0.5], ["Ni", "2i", 0.2005, 0.3968, 0.4001], ["Sn", "2i", 0.3949, 0.7921, 0.8011], ["O", "2i", 0.0428, 0.6039, 0.8377], ["O", "2i", 0.1713, 0.801, 0.5523], ["O", "2i", 0.2795, 0.0147, 0.2768], ["O", "2i", 0.3576, 0.1866, 0.955], ["O", "2i", 0.4471, 0.4088, 0.6451]], "relaxed_in": "r²SCAN+U (U = 2.4 eV on Ni)", "starting_structure": "a calculated one from the Alexandria database"}, "values": {"electron_mass_mₑ": 2.3, "electron_masses_by_direction_mₑ": {"at 17° from [11−1]": 1.1, "at 16° from [101]": 2.7, "at 31° from the normal to the ac plane": 33}, "electron_density_of_states_mass_mₑ": 3.5, "effective_density_of_conduction_states_at_300_K_per_cm3": 1.6e+20, "conduction_bottom_at": "zone-boundary point k = (0.5, −0.5, 0)", "distance_to_the_next_conduction_band_of_its_spin_eV": 3.63, "distance_to_the_conduction_bottom_of_the_other_spin_eV": 2.18, "hole_mass_mₑ": 3.0, "hole_masses_by_direction_mₑ": {"at 10° from [101]": 2.0, "at 16° from the normal to the ac plane": 3.0, "at 24° from [10−1]": 5.9}, "hole_density_of_states_mass_mₑ": 3.9, "effective_density_of_valence_states_at_300_K_per_cm3": 1.9e+20, "valence_top_at": "near k = (0.11, 0.26, −0.35)", "distance_to_the_next_valence_band_of_its_spin_eV": 0.11, "distance_to_the_valence_top_of_the_other_spin_eV": 0.62}, "ground_state": {"method": "r²SCAN+U", "program": "dft", "energy_above_hull_meV_per_atom": 20, "magnetic_order": "ferromagnetic", "kind_of_order_is_decided_in_this_method": false}, "notes_on_the_results": {"notes": ["The gap of these bands, 0.37 eV, is well under HSE06's, 1.38, but HSE06 can overstate the gaps of such compounds, so either may be the nearer.", "The real crystal may be a metal, without these band edges.", "The remaining notes are on the crystal's structure and ground state.", "The magnetic order is undecided, since the lowest states are too close to rank with confidence.", "The gap depends on the order: in r²SCAN+U and on the same k-points, another state, with opposed spins and no net moment, has a gap that is 0.10 eV wider."]}, "run_times": {"this_property": ["r²SCAN+U single point with band energies, 6 runs (20 atoms, 240 k-points, spin-polarised): from 23 s (bands at 1 k-point) to 66 s (bands at 320 k-points) on 16 vCPUs (AMD EPYC), summing to 4.3 min.", "BoltzTraP2, band interpolation and Boltzmann transport (20 atoms, 5 bands, 690 irreducible k-points): 14 s on 4 vCPUs (AMD EPYC).", "Together these used 71 vCPU-minutes."]}}